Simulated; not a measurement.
{"formula": "Pb8MnSi6O21", "space_group": "R-3c", "property": "magnetic ground state among collinear orders", "method": {"name": "r²SCAN+U (U = 1.7 eV on Mn)", "program": "dft", "known_error": "On oxides and halides with a U in our tests, it told rightly whether a magnet has a net moment or is an antiferromagnet in 158 of 184, missed measured ordered moments by 0.3 μB on average, and gave an order to 10 of 11 that really have none. Its competing phases and elements may have used any of our builds. Put on one zero, their energies agreed within 0.13 meV per atom in nine of ten, but about one magnetic run in fifty ended in another state."}, "notes": ["The moments are spins alone, and a site's is that within a sphere whose radius is about 0.4 of its atom's shortest bond.", "The values with spin–orbit coupling rest on a further run, with no atom moved and the spins started along c. All the others leave it out.", "In our tests on oxides of divalent Mn or Ni, the gap in r²SCAN with a U was mostly too narrow, by up to 1.8 eV."], "caution": "Some of these results are doubtful; see the notes after them.", "structure": {"cell": {"a": 9.843, "c": 38.44}, "sites": [["Pb", "12c", 0, 0, 0.1628], ["Pb", "36f", 0.0211, 0.2573, 0.4604], ["Mn", "6a", 0, 0, 0.25], ["Si", "36f", -0.004, 0.398, 0.9511], ["O", "18e", 0.387, 0, 0.25], ["O", "36f", -0.047, 0.3786, 0.1823], ["O", "36f", 0.0394, 0.186, 0.2121], ["O", "36f", 0.0613, 0.4767, 0.057]], "relaxed_in": "r²SCAN+U (U = 1.7 eV on Mn)", "starting_structure": "a calculated one from the Materials Project"}, "values": {"magnetic_order": "ferromagnetic", "kind_of_order_is_decided_in_this_method": false, "net_moment_μB_per_formula_unit": 5.0, "magnetisation_T": 0.11, "site_moments_μB": {"Mn": 4.31}, "with_spin_orbit": {"sizes_of_spin_moments_μB": {"Mn": 4.31}, "net_spin_moment_μB_per_formula_unit": 5.0}, "without_it_on_the_same_k_points": {"sizes_of_spin_moments_μB": {"Mn": 4.31}, "net_spin_moment_μB_per_formula_unit": 5.0}}, "ground_state": {"method": "r²SCAN+U", "program": "dft", "energy_above_hull_meV_per_atom": 0}, "notes_on_the_results": {"notes": ["The crystal's relaxation moved far from the starting structure.", "The magnetic order is undecided, since the lowest states are too close to rank with confidence. One of them has opposed spins and no net moment, and the values are for another. The spins lie 8.6 Å or more apart and hardly couple, so they would be paramagnetic at all but the lowest temperatures.", "This is the lowest state found from five collinear starts. With the full k-points, and relaxed only where that promised a gain, the best other state, in which the share of Mn–Mn pairs that are opposed is all at 8.56 Å, lies within 0.1 meV per Mn of it. The gap depends on the order: in r²SCAN+U and on the same k-points, another state, with opposed spins and no net moment, has a gap that is 0.06 eV wider."]}}